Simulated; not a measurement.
{"formula": "C12H10O12Pb3", "space_group": "C2/c", "property": "electric field gradients and quadrupole couplings", "method": {"name": "r²SCAN+rVV10", "program": "dft", "known_error": "In our tests on 74 crystals, 83 quadrupole couplings of various elements lay typically 10% from the measured ones, and within 25% four times in five, though small ones can be far off."}, "notes": ["The gradients are for atoms at rest. Vzz is the tensor's principal value of largest size. A coupling is the size of eQVzz/h, for the isotope's tabulated quadrupole moment Q (Stone, IAEA, INDC(NDS)-0833, 2021). A site's number counts its element's sites in the structure's order.", "Spin–orbit coupling is left out, which can move the gradients at and beside Pb. In our tests it moved some heavy elements' by next to nothing, and Bi's in Bi₂Se₃ by over half.", "We haven't compared a gradient at Pb1 and Pb2 with measurement, so the known error doesn't cover it.", "Our tests had no ²H. Where water or a CH₃, NH₃ or NH₄ group turns, a measured coupling is an average, and can be far smaller.", "The remaining notes are on the crystal's structure and ground state.", "The gap in r²SCAN+rVV10 is typically 20 to 30% too narrow, by our tests.", "With spin–orbit coupling a gap in r²SCAN+rVV10 is usually too narrow, so it needn't be nearer the real one than the gap without."], "caution": "Some of these results are doubtful; see the notes after them.", "values": {"sites": {"Pb1": {"Vzz_1e21_V_per_m2": 30.9, "asymmetry": 0.68}, "Pb2": {"Vzz_1e21_V_per_m2": -25.6, "asymmetry": 0.35}, "H1": {"Vzz_1e21_V_per_m2": 2.79, "asymmetry": 0.04, "isotope": "2H", "quadrupole_coupling_size_MHz": 0.192, "highest_NQR_line_MHz": 0.146}, "H2": {"Vzz_1e21_V_per_m2": 2.73, "asymmetry": 0.07, "isotope": "2H", "quadrupole_coupling_size_MHz": 0.188, "highest_NQR_line_MHz": 0.145}, "H3": {"Vzz_1e21_V_per_m2": 2.72, "asymmetry": 0.05, "isotope": "2H", "quadrupole_coupling_size_MHz": 0.188, "highest_NQR_line_MHz": 0.143}, "H4": {"Vzz_1e21_V_per_m2": 2.71, "asymmetry": 0.02, "isotope": "2H", "quadrupole_coupling_size_MHz": 0.188, "highest_NQR_line_MHz": 0.142}, "H5": {"Vzz_1e21_V_per_m2": 2.68, "asymmetry": 0.04, "isotope": "2H", "quadrupole_coupling_size_MHz": 0.185, "highest_NQR_line_MHz": 0.141}, "C1": {"Vzz_1e21_V_per_m2": 4.15, "asymmetry": 0.44}, "C2": {"Vzz_1e21_V_per_m2": 0.83, "asymmetry": 0.99}, "C3": {"Vzz_1e21_V_per_m2": -0.73, "asymmetry": 0.29}, "C4": {"Vzz_1e21_V_per_m2": 1.11, "asymmetry": 0.9}, "C5": {"Vzz_1e21_V_per_m2": 4.15, "asymmetry": 0.43}, "C6": {"Vzz_1e21_V_per_m2": 4.19, "asymmetry": 0.41}, "O1": {"Vzz_1e21_V_per_m2": -11.1, "asymmetry": 0.61, "Vzz_axis": "at 84° to its shortest bond (to C)", "isotope": "17O", "quadrupole_coupling_size_MHz": 6.87, "highest_NQR_line_MHz": 1.94}, "O2": {"Vzz_1e21_V_per_m2": -13.4, "asymmetry": 0.52, "Vzz_axis": "at 89° to its shortest bond (to C)", "isotope": "17O", "quadrupole_coupling_size_MHz": 8.32, "highest_NQR_line_MHz": 2.38}, "O3": {"Vzz_1e21_V_per_m2": -9.6, "asymmetry": 0.92, "Vzz_axis": "at 84° to its shortest bond (to C)", "isotope": "17O", "quadrupole_coupling_size_MHz": 5.94, "highest_NQR_line_MHz": 1.59}, "O4": {"Vzz_1e21_V_per_m2": -11.6, "asymmetry": 0.65, "Vzz_axis": "at 88° to its shortest bond (to C)", "isotope": "17O", "quadrupole_coupling_size_MHz": 7.18, "highest_NQR_line_MHz": 2.01}, "O5": {"Vzz_1e21_V_per_m2": -9.2, "asymmetry": 0.95, "Vzz_axis": "along b", "isotope": "17O", "quadrupole_coupling_size_MHz": 5.7, "highest_NQR_line_MHz": 1.52}, "O6": {"Vzz_1e21_V_per_m2": -11.0, "asymmetry": 0.6, "Vzz_axis": "at 86° to its shortest bond (to C)", "isotope": "17O", "quadrupole_coupling_size_MHz": 6.79, "highest_NQR_line_MHz": 1.92}}}, "structure": {"cell": {"a": 19.388, "b": 8.115, "c": 9.705, "beta": 92.88}, "sites": [["Pb", "4e", 0, 0.0355, 0.25], ["Pb", "8f", 0.1849, 0.0345, 0.5448], ["H", "8f", 0.0211, 0.3895, 0.8349], ["H", "8f", 0.0561, 0.5002, 0.9743], ["H", "8f", 0.0923, 0.4389, 0.1987], ["H", "8f", 0.1728, 0.3898, 0.9359], ["H", "8f", 0.1827, 0.4653, 0.1988], ["C", "8f", 0.0465, 0.2416, 0.0059], ["C", "8f", 0.0623, 0.3868, 0.9163], ["C", "8f", 0.1323, 0.3882, 0.8533], ["C", "8f", 0.1388, 0.4551, 0.2651], ["C", "8f", 0.1476, 0.2432, 0.7619], ["C", "8f", 0.1514, 0.3, 0.3488], ["O", "8f", 0.0059, 0.2663, 0.1007], ["O", "8f", 0.0721, 0.1014, 0.9806], ["O", "8f", 0.1016, 0.1895, 0.6754], ["O", "8f", 0.1317, 0.1615, 0.3029], ["O", "8f", 0.1847, 0.3139, 0.4644], ["O", "8f", 0.2085, 0.1878, 0.7672]], "relaxed_in": "r²SCAN+rVV10", "starting_structure": "a measured one from the Crystallography Open Database"}, "ground_state": {"method": "r²SCAN+rVV10", "program": "dft", "energy_above_hull_meV_per_atom": 115, "magnetic_order": "none"}, "notes_on_the_results": {"notes": ["By Löwdin's projections, O1's p orbital along the axis of Vzz holds 1.78 electrons, and the two across it 1.51 each on average; O2's p orbital along the axis of Vzz holds 1.84 electrons, and the two across it 1.51 each on average; O4's p orbital along the axis of Vzz holds 1.79 electrons, and the two across it 1.51 each on average. These counts move charge from anions to cations, so they compare only between sites with like neighbours, and to about 0.03 electron. In our tests such counts followed large changes of a gradient, but not always those of about 10%.", "Where the asymmetry is near 1, Vzz's sign and axis say little.", "The remaining notes are on the crystal's structure and ground state.", "The ground state's band edges weren't searched for again with spin–orbit coupling, so its gap with that may be too wide."]}, "run_times": {"this_property": ["r²SCAN+rVV10 single point with electric field gradients (74 atoms, 50 k-points): 26 s on 16 vCPUs (AMD EPYC).", "r²SCAN+rVV10 single point (74 atoms, 50 k-points): 54 s on 16 vCPUs (AMD EPYC).", "Together these used 21 vCPU-minutes."]}}